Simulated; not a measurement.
{"formula": "Sr2CuIn3", "space_group": "Cm", "property": "plasma frequency and Fermi velocity", "method": {"name": "r²SCAN", "program": "The DFT code and BoltzTraP2 26.3.1", "known_error": "In our tests on 28 metals, its plasma frequencies missed the measured ones by 13% in the median and were mostly too high, most of all in the magnets Fe and FeSn, at 1.7 and 2.6 times the measured."}, "notes": ["BoltzTraP2 interpolated the bands from 352 irreducible k-points. The sums over the Fermi surface are at 300 K, without spin–orbit coupling. The plasma frequency is Drude's, unscreened. All electrons are taken to have one mean free path λ, which isn't calculated. Correlations that make electrons heavier are left out."], "structure": {"cell": {"a": 11.567, "b": 4.854, "c": 7.961, "beta": 132.49}, "sites": [["Sr", "2a", 0, 0, 0], ["Sr", "2a", 0.0992, 0, 0.5945], ["Cu", "2a", 0.381, 0, 0.5647], ["In", "2a", 0.3837, 0, 0.2056], ["In", "2a", 0.6889, 0, 0.9803], ["In", "2a", 0.7297, 0, 0.4128]], "relaxed_in": "r²SCAN", "starting_structure": "a calculated one, made by putting other elements into a structure from the Materials Project or the Crystallography Open Database and relaxing it with the learned potential PET-OMat"}, "values": {"plasma_frequency_eV": 3.41, "rms_fermi_velocity_1e5_m_per_s": 4.37, "resistivity_times_mean_free_path_1e-16_ohm_m2": 22.0, "lowest_plasma_frequency_eV": 2.74, "highest_plasma_frequency_eV": 4.09, "resistivity_times_mean_free_path_along_best_axis_1e-16_ohm_m2": 16.2, "resistivity_times_mean_free_path_along_worst_axis_1e-16_ohm_m2": 28.3}, "ground_state": {"method": "r²SCAN", "program": "dft", "energy_above_hull_meV_per_atom": 50, "magnetic_order": "none"}, "notes_on_the_results": {"notes": ["The plasma frequency is 4.09 eV along b, 3.26 normal to the bc plane and 2.74 along c, with a root mean square of 3.41. On their own k-mesh, these sums have 0.64 states per eV and atom at the Fermi level.", "The resistivity times λ is 16.2 × 10⁻¹⁶ Ω m² along b, 25.4 at 9° from a and 28.3 at 9° from the normal to the ab plane, with a harmonic mean of 22.0."]}, "run_times": {"this_property": ["r²SCAN single point with band energies, 3 runs (6 atoms, 288 k-points): from 12 s (bands at 137 k-points) to 21 s (bands at 352 k-points) on 16 vCPUs (AMD EPYC), summing to 49 s.", "BoltzTraP2, band interpolation and Boltzmann transport, 2 runs (6 atoms, 3 bands): 6 s (352 irreducible k-points) and 7 s (137 irreducible k-points) on 4 vCPUs (Intel Xeon).", "Together these used 14 vCPU-minutes."]}}